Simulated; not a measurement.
{"formula": "Mg4(CN2)N2", "space_group": "Pnma", "property": "lattice thermal conductivity", "of": {"temperature_K": 300}, "method": {"name": "harmonic phonons by finite displacements in r²SCAN", "program": "Our DFT code for the forces and phonopy 4.13 for the interpolation, with our own scripts for the force constants and sums", "known_error": "In our tests of r²SCAN, 11 of 136 crystals with a measured structure had an imaginary mode, and in 7 crystals whose lowest mode was at 20i to 73i cm⁻¹, VASP's lay within 9 cm⁻¹ of it."}, "notes": ["The remaining notes are on the crystal's structure and ground state.", "The gap in r²SCAN is typically 20 to 30% too narrow, by our tests."], "values": {"conductivity_W_per_m_K": null}, "structure": {"cell": {"a": 10.144, "b": 3.172, "c": 12.455}, "sites": [["Mg", "4c", 0.1062, 0.25, 0.0495], ["Mg", "4c", 0.1451, 0.25, 0.6376], ["Mg", "4c", 0.3641, 0.25, 0.3405], ["Mg", "4c", 0.3834, 0.25, 0.7377], ["C", "4c", 0.1186, 0.25, 0.4255], ["N", "4c", 0.0181, 0.25, 0.3697], ["N", "4c", 0.0193, 0.25, 0.8871], ["N", "4c", 0.2216, 0.25, 0.4768], ["N", "4c", 0.2438, 0.25, 0.2022]], "relaxed_in": "r²SCAN", "starting_structure": "a calculated one from the Alexandria database"}, "ground_state": {"method": "r²SCAN", "program": "our DFT code", "energy_above_hull_meV_per_atom": 77, "magnetic_order": "none"}, "notes_on_the_results": {"notes": ["No conductivity was calculated, since the Boltzmann equation needs every phonon to be real.", "There are imaginary modes at 4 of the 12 wavevectors that were calculated. The lowest calculated mode is 86i cm⁻¹ at Γ. It has 75% of its kinetic energy on N, 14% on C and 11% on Mg, and moves the atoms mostly along b. N moves furthest. So the crystal would distort at 0 K, unless zero-point motion prevents it. Heat can make such a structure stable, which harmonic phonons can't show."]}, "run_times": {"this_property": ["Our DFT code, r²SCAN single point, 205 runs: from 12 s (36 atoms, 64 k-points) to 3.7 min (144 atoms, 16 k-points) on 16 vCPUs, summing to 3.7 h.", "Our DFT code, r²SCAN DFPT permittivity and Born charges with their ground state (36 atoms, 60 k-points, further k-points of its own for the field's response): 63 s on 16 vCPUs (AMD EPYC).", "phonopy, phonon spectrum and thermal properties from given force constants (36 atoms): 11 s on 4 vCPUs (AMD EPYC).", "phonopy, phonon density of states from given force constants (36 atoms): 4 s on 4 vCPUs (AMD EPYC).", "Together these used 59 vCPU-hours."]}}